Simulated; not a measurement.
{"formula": "YPSe3S", "space_group": "P-1", "property": "effective masses", "method": {"name": "r²SCAN+rVV10 without spin–orbit coupling or phonons, as the bare bands' conductivity masses, averaged over each edge's carriers at 300 K", "program": "The DFT code and BoltzTraP2 26.3.1", "known_error": "In our tests against HSE06 with spin–orbit coupling, r²SCAN's mean masses were 8% off for the electrons of 12 semiconductors and 13% off for the holes of nine, which were mostly too light."}, "notes": ["A carrier's mass is the harmonic mean over directions.", "The distance to the next band is the least at one k-point, among the states within 0.1 eV of the edge.", "Coordinates of k are in the reciprocal axes of the conventional cell.", "The remaining notes are on the crystal's structure and ground state.", "The gap in r²SCAN+rVV10 is typically 20 to 30% too narrow, by our tests."], "structure": {"cell": {"a": 6.57, "b": 6.746, "c": 7.033, "alpha": 87.66, "beta": 87.79, "gamma": 84.62}, "sites": [["Y", "2i", 0.2059, 0.2075, 0.0619], ["P", "2i", 0.2987, 0.7579, 0.7956], ["Se", "2i", 0.104, 0.5129, 0.7518], ["Se", "2i", 0.3791, 0.7676, 0.1005], ["Se", "2i", 0.4315, 0.2573, 0.3902], ["S", "2i", 0.0945, 0.0055, 0.7461]], "relaxed_in": "r²SCAN+rVV10", "starting_structure": "a calculated one from the Open Quantum Materials Database"}, "values": {"electron_mass_mₑ": 0.89, "electron_masses_by_direction_mₑ": {"at 26° from [11−1]": 0.58, "at 27° from [1−1−1]": 0.84, "at 24° from [101]": 2.1}, "electron_mass_within_layers_mₑ": 0.74, "electron_density_of_states_mass_mₑ": 1.5, "effective_density_of_conduction_states_at_300_K_per_cm3": 4.5e+19, "conduction_bottom_at": "near k = (0.11, 0.03, 0.29)", "distance_to_the_next_conduction_band_eV": 0.4, "hole_mass_mₑ": 1.8, "hole_masses_by_direction_mₑ": {"at 2° from the normal to the ac plane": 0.97, "at 20° from [101]": 2.0, "at 22° from the normal to the bc plane": 6.9}, "hole_mass_within_layers_mₑ": 1.6, "hole_density_of_states_mass_mₑ": 3.5, "effective_density_of_valence_states_at_300_K_per_cm3": 1.6e+20, "valence_top_at": "near k = (−0.46, 0.01, 0.21)", "distance_to_the_next_valence_band_eV": 0.1}, "ground_state": {"method": "r²SCAN+rVV10", "program": "dft", "energy_above_hull_meV_per_atom": 1, "magnetic_order": "none"}, "run_times": {"this_property": ["r²SCAN+rVV10 single point with band energies, 5 runs (12 atoms, 36 k-points): from 11 s (bands at 92 k-points) to 30 s (bands at 320 k-points) on 16 vCPUs, summing to 1.8 min.", "r²SCAN+rVV10 single point with band energies (12 atoms, 36 k-points, bands at 2 k-points): 11 s on 4 vCPUs (AMD EPYC).", "BoltzTraP2, band interpolation and Boltzmann transport (12 atoms, 4 bands, 611 irreducible k-points): 9 s on 4 vCPUs (AMD EPYC).", "Together these used 30 vCPU-minutes."]}}